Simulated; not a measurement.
{"formula": "BaCa2Al9", "space_group": "R-3m", "property": "electric field gradients and quadrupole couplings", "method": {"name": "r²SCAN", "program": "dft", "known_error": "In our tests on 74 crystals, 83 quadrupole couplings of various elements lay typically 10% from the measured ones, and within 25% four times in five, though small ones can be far off."}, "notes": ["The gradients are for atoms at rest. Vzz is the tensor's principal value of largest size. A coupling is the size of eQVzz/h, for the isotope's tabulated quadrupole moment Q (Stone, IAEA, INDC(NDS)-0833, 2021). A site's number counts its element's sites in the structure's order."], "caution": "Some of these results are doubtful; see the notes after them.", "structure": {"cell": {"a": 5.769, "c": 26.679}, "sites": [["Ba", "3a", 0, 0, 0], ["Ca", "6c", 0, 0, 0.1422], ["Al", "3b", 0, 0, 0.5], ["Al", "6c", 0, 0, 0.3358], ["Al", "18h", 0.1629, 0.8371, 0.2498]], "relaxed_in": "r²SCAN", "starting_structure": "a calculated one from the Alexandria database"}, "values": {"sites": {"Ba": {"Vzz_1e21_V_per_m2": 2.39, "asymmetry": 0.0, "isotope": "137Ba", "quadrupole_coupling_size_MHz": 13.7, "highest_NQR_line_MHz": 6.83}, "Ca": {"Vzz_1e21_V_per_m2": 0.38, "asymmetry": 0.0, "isotope": "43Ca", "quadrupole_coupling_size_MHz": 0.377, "highest_NQR_line_MHz": 0.081}, "Al1": {"Vzz_1e21_V_per_m2": 0.49, "asymmetry": 0.0, "Vzz_axis": "along c", "isotope": "27Al", "quadrupole_coupling_size_MHz": 1.74, "highest_NQR_line_MHz": 0.523}, "Al2": {"Vzz_1e21_V_per_m2": -1.44, "asymmetry": 0.0, "Vzz_axis": "along c", "isotope": "27Al", "quadrupole_coupling_size_MHz": 5.11, "highest_NQR_line_MHz": 1.53}, "Al3": {"Vzz_1e21_V_per_m2": 0.67, "asymmetry": 0.81, "Vzz_axis": "at 70° to its shortest bond (to Al)", "isotope": "27Al", "quadrupole_coupling_size_MHz": 2.37, "highest_NQR_line_MHz": 0.645}}}, "ground_state": {"method": "r²SCAN", "program": "dft", "energy_above_hull_meV_per_atom": 41, "magnetic_order": "none"}, "notes_on_the_results": {"notes": ["At Al1, a coarser mesh of k-points changes the gradient by 9%.", "By Löwdin's projections, Al1's p orbital along the axis of Vzz holds 0.69 electrons, and the two across it 0.83 each on average; Al2's p orbital along the axis of Vzz holds 0.70 electrons, and the two across it 0.65 each on average; Al3's p orbital along the axis of Vzz holds 0.66 electrons, and the two across it 0.78 each on average. These counts move charge from anions to cations, so they compare only between sites with like neighbours, and to about 0.03 electron. In our tests an imbalance of under 0.2 electron followed the gradient poorly.", "At Ba and Ca, a coarser mesh of k-points may change the gradient by up to a quarter, or by 0.04 × 10²¹ V/m² where it is small.", "Where the asymmetry is near 1, Vzz's sign and axis say little."]}, "run_times": {"this_property": ["r²SCAN single point with electric field gradients (12 atoms, 864 k-points): 10 s on 16 vCPUs (AMD EPYC).", "r²SCAN single point with electric field gradients (12 atoms, 392 k-points): 14 s on 4 vCPUs (AMD EPYC).", "r²SCAN single point (12 atoms, 392 k-points): 12 s on 4 vCPUs (AMD EPYC).", "Together these used 4.4 vCPU-minutes."]}}